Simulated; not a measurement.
{"formula": "La5Au2O2", "space_group": "Fmmm", "property": "magnetic ground state among collinear orders", "method": {"name": "r²SCAN+rVV10", "program": "dft", "known_error": "On metals with no moment on V to Ni or in an f shell in our tests, it told rightly whether a magnet has a net moment or is an antiferromagnet in 4 of 7, gave moments to 7 of 18 that have no magnetic order, and made weak magnets' moments several times too large. Its competing phases and elements may have used any of our builds. Put on one zero, their energies agreed within 0.13 meV per atom in nine of ten, but about one magnetic run in fifty ended in another state."}, "notes": ["The moments are spins alone, and a site's is that within a sphere whose radius is about 0.4 of its atom's shortest bond.", "A label such as La2 counts that element's sites, in the structure's order.", "The values with spin–orbit coupling rest on a further run, with no atom moved and the spins started along c. All the others leave it out."], "caution": "Some of these results are doubtful; see the notes after them.", "values": {"magnetic_order": "ferromagnetic", "kind_of_order_is_decided_in_this_method": false, "net_moment_μB_per_formula_unit": 0.64, "magnetisation_T": 0.032, "site_moments_μB": {"La2": 0.04}, "spin_polarisation_at_fermi_level_percent": -11, "with_spin_orbit": {"net_spin_moment_μB_per_formula_unit": 0.59}, "without_it_on_the_same_k_points": {"net_spin_moment_μB_per_formula_unit": 0.64}, "list_of_orders": [{"order": "parallel spins", "energy_meV_per_magnetic_atom": 0}, {"order": "no moments", "energy_meV_per_magnetic_atom": 10.7}]}, "structure": {"cell": {"a": 9.881, "b": 10.05, "c": 19.034}, "sites": [["La", "8f", 0.25, 0.25, 0.25], ["La", "8h", 0, 0.1831, 0], ["La", "8i", 0, 0, 0.2301], ["La", "16n", 0.2144, 0, 0.395], ["Au", "16m", 0, 0.2321, 0.3515], ["O", "8d", 0.25, 0, 0.25], ["O", "8g", 0.159, 0, 0]], "relaxed_in": "r²SCAN+rVV10", "starting_structure": "a calculated one from the Alexandria database"}, "ground_state": {"method": "r²SCAN+rVV10", "program": "dft", "energy_above_hull_meV_per_atom": 39}, "notes_on_the_results": {"notes": ["By their coarse meshes of k-points, the list's energies can be several meV off.", "The polarisation is averaged over about 0.1 eV, and is negative since it favours the minority spin.", "The magnetic order is undecided, since a rougher run with opposed spins, which are slight within the atomic spheres, ended near or below parallel spins and wasn't followed up. The values are for the lowest of the other states. The pairs that O bridges at over 140° are La–O–La at 5.56 Å (180°). DFT often gives a metal weak moments that the real one lacks, so this one's may not be real.", "No state is clearly lower than this one, of those found from six collinear starts. The list's distances and energies, per magnetic atom, are from rougher runs with fewer k-points, on the structure relaxed from parallel spins. With the two compared states relaxed and with the full k-points, the best other state lies 7.4 meV per magnetic atom higher. Most of the moment lies outside the spheres of the atoms that count as magnetic, so these energies aren't couplings between those atoms' spins. One rougher run, whose opposed spins are slight within the atomic spheres, ended 0.6 meV per magnetic atom below parallel spins, and isn't counted among the other states. So parallel spins may lead by less or not at all. The atoms that count as magnetic here are 3/5 of the La."]}}